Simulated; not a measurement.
{"formula": "Sc2ZrNbN4", "space_group": "P2/m", "property": "optical response and colour of a metal", "method": {"name": "r²SCAN", "program": "dft", "known_error": "In our tests on 21 metals, its reflectance near 633 nm missed the measured one by 4 percentage points in the median, but by 19 to 28 in copper, TiN and AuAl₂, and in an earlier test by 38 in VN."}, "notes": ["The spectrum is that of independent particles, without local fields or spin–orbit coupling. The free electrons' damping isn't calculated, but taken as 0.1 eV. The transitions between bands are smeared by 0.1 eV, and their lifetimes, which would smooth peaks and dips, are left out.", "A reflectance is a flat surface's at normal incidence, and the colour is that of its mirror reflection in daylight. They and ε are means over polarisations. The film is free-standing and has that mean ε, and the sunlight is AM1.5G. The sphere is far smaller than the wavelength, and a value for a range is a mean over photon energy. The dip is the lowest clear local minimum from 390 to 750 nm, and its place is only rough.", "The lowest plasmon is taken as the first energy at which ε₁ rises through zero with an ε₂ under 2, or under 5 if that zero is sharp. The strongest peak of energy loss can lie far higher."], "structure": {"cell": {"a": 5.476, "b": 3.162, "c": 5.529, "beta": 109.3}, "sites": [["Sc", "1a", 0, 0, 0], ["Sc", "1e", 0.5, 0.5, 0], ["Zr", "1f", 0, 0.5, 0.5], ["Nb", "1g", 0.5, 0, 0.5], ["N", "2m", 0.2522, 0, 0.7505], ["N", "2n", 0.2529, 0.5, 0.2504]], "relaxed_in": "r²SCAN", "starting_structure": "a calculated one from the Alexandria database"}, "values": {"unscreened_plasma_energy_of_free_electrons_eV": 5.81, "least_unscreened_plasma_energy_over_polarisations_eV": 4.9, "polarisation_of_plasmon_and_onset": "in the direction in which the crystal conducts best", "lowest_plasmon_eV": 2.58, "interband_onset_eV": null, "width_of_clear_window_above_plasmon_eV": 0.0, "reflectance_percent": {"450 nm": 21, "550 nm": 64, "633 nm": 75, "650 nm": 76}, "permittivity_at_633_nm": {"ε1": -8.4, "ε2": 5.3}, "dip_in_reflectance": {"wavelength_nm": 390, "reflectance_percent": 15}, "interband_ε2": {"0.5 eV": 13, "0.75 eV": 18, "1 eV": 12, "1.25 eV": 11, "1.5 eV": 16, "2 eV": 4.5, "3 eV": 2.7, "5 eV": 5.4}, "plasmonic_quality_−ε1/ε2_at_633_nm": 1.6, "colour_CIELAB": {"L*": 83, "a*": -1, "b*": 47, "C*": 47}, "sunlight_absorbed_by_an_opaque_piece_percent": 35, "daylight_through_a_10_nm_film_percent": 65, "width_of_hyperbolic_range_eV": 0.08, "absorption_of_a_small_sphere_in_water_um2_per_um3": {"400 to 700 nm": 42, "700 to 1350 nm": 4.5}, "mean_interband_ε2_from_800_to_2500_nm": 15}, "ground_state": {"method": "r²SCAN", "program": "dft", "energy_above_hull_meV_per_atom": 85, "magnetic_order": "none"}, "notes_on_the_results": {"notes": ["The free electrons' plasma energy is 5.81 eV (6.4 along b, 6.0 at 10° from a and 4.9 nearly perpendicular to the ab plane). The plasmon is given for light polarised in the direction in which the crystal conducts best. With the transitions between bands, the lowest plasmon lies at 2.58 eV, where that polarisation's ε₁ rises through zero and ε₂, with the free electrons' part, is 2.0.", "Up to 8 eV, the mean ε₂ of the transitions between bands has a local peak of 19 at 1.4 eV. For light polarised in the direction in which the crystal conducts best, the ε₂ of the transitions between bands is already over 1 at 0.3 eV, the lowest energy that is looked at, so no onset is given. It is over 1 at the plasmon, so no clear window, in which it would stay under 1, opens there.", "At 633 nm, by axis, ε is −8.9 + 9.4i at 30° from c, −8.5 + 4.0i at 11° from a and −7.7 + 2.6i along b. Depending on the polarisation, the reflectance runs from 66 to 82%, a contrast of 16 points.", "Between 0.5 and 5 eV, a small sphere of it in water absorbs with its most prominent peak at 2.28 eV, where its cross-section for each volume is 95 μm² per μm³ and ε is −3.1 + 1.6i for the polarisation that absorbs most. The sphere's plasmon needs ε₁ near −3.5 and a small ε₂.", "From 1.15 eV to 1.23 eV the crystal is hyperbolic: ε₁ is negative for one polarisation and positive for another, and in both larger in size than ε₂. The loss matters least at 1.20 eV, where ε is −26 + 5.9i along b and 14 + 13i nearly perpendicular to the ab plane. Its lower end is set by the positive ε₁, and just beyond it ε is 8.2 + 8.8i nearly perpendicular to the ab plane. Its upper end is set by the positive ε₁, and just beyond it ε is 17 + 17i nearly perpendicular to the ab plane."]}, "run_times": {"this_property": ["r²SCAN single point with independent-particle optics (8 atoms, 686 k-points, 86 bands, k·p interpolation between the k-points): 96 s on 4 vCPUs (Intel Xeon)."]}}